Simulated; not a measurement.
{"formula": "MoAl3", "space_group": "Immm", "property": "plasma frequency and Fermi velocity", "method": {"name": "r²SCAN", "program": "The DFT code and BoltzTraP2 26.3.1", "known_error": "In our tests on 28 metals, its plasma frequencies missed the measured ones by 13% in the median and were mostly too high, most of all in the magnets Fe and FeSn, at 1.7 and 2.6 times the measured."}, "notes": ["BoltzTraP2 interpolated the bands from 1256 irreducible k-points. The sums over the Fermi surface are at 300 K, without spin–orbit coupling, averaged over magnetic domains. The plasma frequency is Drude's, unscreened. All electrons are taken to have one mean free path λ, which isn't calculated. Correlations that make electrons heavier are left out.", "These are the figures of the magnetic order that is given, and can change much with that order.", "The remaining notes are on the crystal's structure and ground state.", "r²SCAN can give a metal moments that are too large, or that the real one lacks, and can choose the wrong order."], "structure": {"cell": {"a": 3.647, "b": 3.956, "c": 8.297}, "sites": [["Mo", "2a", 0, 0, 0], ["Al", "2c", 0.5, 0.5, 0], ["Al", "4j", 0.5, 0, 0.2491]], "relaxed_in": "r²SCAN", "starting_structure": "a calculated one from the Alexandria database"}, "values": {"plasma_frequency_eV": 3.02, "rms_fermi_velocity_1e5_m_per_s": 3.92, "resistivity_times_mean_free_path_1e-16_ohm_m2": 23.4, "lowest_plasma_frequency_eV": 2.77, "highest_plasma_frequency_eV": 3.19, "resistivity_times_mean_free_path_along_best_axis_1e-16_ohm_m2": 21.4, "resistivity_times_mean_free_path_along_worst_axis_1e-16_ohm_m2": 28.6}, "ground_state": {"method": "r²SCAN", "program": "dft", "energy_above_hull_meV_per_atom": 44, "magnetic_order": "antiferromagnetic"}, "notes_on_the_results": {"notes": ["The plasma frequency is 3.19 eV along b, 3.09 along c and 2.77 along a, with a root mean square of 3.02. On their own k-mesh, these sums have 0.34 states per eV and atom at the Fermi level.", "The resistivity times λ is 21.4 × 10⁻¹⁶ Ω m² along b, 21.4 along c and 28.6 along a, with a harmonic mean of 23.4.", "The remaining notes are on the crystal's structure and ground state.", "The crystal lies 44 meV per atom above another structure of this formula, one from the Materials Project in space group C2/m."]}, "run_times": {"this_property": ["r²SCAN single point with band energies, 5 runs (8 atoms, 1,920 k-points, spin-polarised): from 28 s (bands at 320 k-points) to 64 s (bands at 1,256 k-points) on 16 vCPUs (Intel Xeon), summing to 3.6 min.", "BoltzTraP2, band interpolation and Boltzmann transport, 3 runs (8 atoms, 8 bands): from 6 s (184 irreducible k-points) to 12 s (1,256 irreducible k-points) on 4 vCPUs (AMD EPYC), summing to 25 s.", "Together these used 59 vCPU-minutes."]}}